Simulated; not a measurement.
{"formula": "CrH2P3O10", "space_group": "P2_1/c", "property": "a calculation that gave no result", "of": {"calculation": "Bader's analysis"}, "method": {"name": "Bader's analysis, for the crystal as relaxed in r²SCAN+U (U = 1 eV on Cr)", "program": "dft"}, "notes": ["The remaining notes are on the crystal's structure and ground state.", "In our tests on oxides, the gap in r²SCAN with a U missed measured ones by 0.5 eV on average, and was about as often too wide as too narrow.", "r²SCAN+U can choose the wrong magnetic order, or give one to a crystal that really has none."], "caution": "The crystal's structure or ground state is in some doubt; see the notes after the results.", "structure": {"cell": {"a": 7.367, "b": 8.723, "c": 12.39, "beta": 113}, "sites": [["Cr", "4e", 0.2452, 0.0682, 0.2063], ["H", "4e", 0.2237, 0.137, 0.4448], ["H", "4e", 0.25, 0.6822, 0.8873], ["P", "4e", 0.1423, 0.1127, 0.7935], ["P", "4e", 0.2081, 0.6179, 0.4781], ["P", "4e", 0.353, 0.1085, 0.6359], ["O", "4e", 0.0108, 0.1447, 0.0761], ["O", "4e", 0.0752, 0.5803, 0.7509], ["O", "4e", 0.1983, 0.2206, 0.3142], ["O", "4e", 0.2025, 0.0826, 0.5085], ["O", "4e", 0.228, 0.0396, 0.7071], ["O", "4e", 0.2564, 0.0286, 0.9135], ["O", "4e", 0.299, 0.5837, 0.6064], ["O", "4e", 0.3237, 0.7541, 0.4555], ["O", "4e", 0.3992, 0.2257, 0.1688], ["O", "4e", 0.4704, -0.0078, 0.3395]], "relaxed_in": "r²SCAN+U (U = 1 eV on Cr)", "starting_structure": "a calculated one from the Materials Project"}, "ground_state": {"method": "r²SCAN+U", "program": "dft", "energy_above_hull_meV_per_atom": 0, "magnetic_order": "ferromagnetic", "kind_of_order_is_decided_in_this_method": false}, "notes_on_the_results": {"notes": ["The DFT code has no result, since this run didn't finish.", "The remaining notes are on the crystal's structure and ground state.", "The magnetic order is undecided, since the lowest states are too close to rank with confidence."]}, "run_times": {"this_calculation": ["r²SCAN+U single point with Bader charges, stopped by an error, 2 runs (64 atoms, 60 k-points, spin-polarised): 3.9 to 4.5 min each on 16 vCPUs (AMD EPYC).", "r²SCAN+U single point with Bader charges, stopped by an error (64 atoms, 60 k-points, spin-polarised): 4.3 min on 32 vCPUs (AMD EPYC).", "Together these used 4.5 vCPU-hours."]}}